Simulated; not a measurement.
{"formula": "ScIrPtSn", "space_group": "F-43m", "property": "band gap", "method": {"name": "HSE06, without phonons or spin–orbit coupling", "program": "dft", "known_error": "In our tests HSE06 closed several narrow gaps, of up to 0.3 eV, and an optical one of 0.75 eV. A zero can also be false where the real crystal has a lower symmetry."}, "structure": {"cell": {"a": 6.504}, "sites": [["Sc", "4a", 0, 0, 0], ["Ir", "4c", 0.25, 0.25, 0.25], ["Pt", "4d", 0.75, 0.75, 0.75], ["Sn", "4b", 0.5, 0.5, 0.5]], "relaxed_in": "r²SCAN", "starting_structure": "a calculated one from the Alexandria database"}, "values": {"band_gap_eV": 0.0, "band_gap_with_spin_orbit_eV": null}, "ground_state": {"method": "r²SCAN", "program": "dft", "energy_above_hull_meV_per_atom": 149, "band_gap_eV": 0.0, "band_gap_with_spin_orbit_eV": 0.0, "magnetic_order": "none"}, "notes_on_the_results": {"notes": ["HSE06 with spin–orbit coupling wasn't run, since so plain a metal would have no gap with it either."]}, "run_times": {"this_property": ["HSE06 single point with band energies (4 atoms, 6×6×6 k-mesh, bands at 3 k-points): 12 s on 16 vCPUs (Intel Xeon)."]}}